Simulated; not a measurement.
{"formula": "Ba2Cu2NiF12", "space_group": "P-1", "property": "lattice thermal conductivity", "of": {"temperature_K": 300}, "method": {"name": "the phonons' Boltzmann equation with three-phonon, four-phonon and isotope scattering but none by spins, and wave-like tunnelling between branches, on forces from r²SCAN+U", "program": "The DFT code, phono3py 4.13 and FourPhonon 1.3, with our own scripts for the force constants", "known_error": "In our test of r²SCAN near 300 K on 44 crystals that are bonded in three dimensions, it lay typically 13% above single crystals' measured values and 50% above polycrystals', and one in ten was off by a factor of 2. None of those was a metal or a magnet, or held hydrogen."}, "notes": ["The crystal is taken as perfectly ordered, and any mixing of its elements on one kind of site, as in a solid solution, would usually lower the conductivity, and greatly if their masses differ widely.", "The conductivity is a mean over directions, for the perfect lattice as it is at 0 K, whether or not that survives to this temperature.", "The force constants were fitted to the forces in 142 randomly displaced supercells, with Born charges found by perturbation theory with PBEsol+U, on the crystal as relaxed in that, with a U of 7 eV on Cu and 6.2 eV on Ni.", "The forces are those of the ferrimagnetic state that was calculated, at 0 K. Heat that the spins carry is left out, and so is their scattering of phonons. That scattering would lower the lattice's part, above all where the spins are disordered. In our test at 300 K, MnF₂, MnO and MnTe, and NiO and Fe₂O₃ with a U, came out at 0.7 to 1.4 times their measured conductivities, but Cr₂O₃ at 3.4 times.", "The strongest bonds set the cubic forces' share, which says little of a loosely held atom.", "The carriers' medians are weighted by the heat that each mode carries, and that of the free path needn't be the product of the other two. These medians follow whichever modes still carry the heat, so more scattering can raise them.", "Branches are counted from the lowest at each wavevector.", "The phonons' mesh has 441 wavevectors, and a listed mode's share of the heat is that of all its equivalent wavevectors together. The modes nearest Γ also stand for the longer waves that the mesh misses, so their shares, and those of the lowest frequencies, depend on the mesh.", "Tunnelling between branches is in the conductivity, and is left out of the shares of the heat and of the medians.", "The heat capacity and the diffusivity too are the vibrations' alone.", "Wavevectors q are in the reciprocal axes of the conventional cell.", "The remaining notes are on the crystal's structure and ground state.", "r²SCAN+U can choose the wrong magnetic order, or give one to a crystal that really has none."], "caution": "The crystal's structure or ground state is in some doubt; see the notes after the results.", "structure": {"cell": {"a": 5.253, "b": 6.838, "c": 7.458, "alpha": 63.53, "beta": 70.82, "gamma": 73.84}, "sites": [["Ba", "2i", 0.2061, 0.2951, 0.251], ["Cu", "2i", 0.4381, 0.7214, 0.3414], ["Ni", "1a", 0, 0, 0], ["F", "2i", 0.0543, 0.7105, -0.0007], ["F", "2i", 0.1106, 0.8832, 0.2656], ["F", "2i", 0.2537, 0.4665, 0.5414], ["F", "2i", 0.3267, 0.84, 0.5426], ["F", "2i", 0.3798, 0.0358, 0.8364], ["F", "2i", 0.4737, 0.4043, 0.851]], "relaxed_in": "r²SCAN+U (U = 2.4 eV on Ni)", "starting_structure": "a guess, made by putting other elements into another crystal's structure, and relaxing or resizing it with learned potentials"}, "values": {"conductivity_W_per_m_K": 1.9, "conductivity_by_axis_W_per_m_K": {"a": 1.9, "b": 2.0, "c": 1.6}, "principal_conductivities_W_per_m_K": [1.6, 1.9, 2.2], "isotopically_pure_conductivity_W_per_m_K": 1.9, "conductivity_in_100_nm_grains_W_per_m_K": 1.6, "conductivity_by_axis_within_one_100_nm_grain_W_per_m_K": {"a": 1.7, "b": 1.6, "c": 1.3}, "frequency_below_which_heat_is_carried_in_100_nm_grains_cm-1": {"50%": 52, "90%": 229}, "percent_of_heat_by_the_lowest_three_branches_in_100_nm_grains": 66, "lattice_thermal_diffusivity_mm2_per_s": 0.7, "isochoric_heat_capacity_MJ_per_m3_K": 2.7, "heat_carriers": {"median_free_path_nm": 16, "median_speed_km_per_s": 2.2, "median_lifetime_ps": 6.2, "percent_of_heat_capacity_that_carries_half_the_heat": 0.65}, "frequency_below_which_heat_is_carried_cm-1": {"50%": 43, "90%": 181}, "percent_of_heat_by_frequency_cm-1": {"0 to 50": 57, "50 to 100": 24, "100 to 150": 7, "150 to 200": 3, "200 to 250": 2, "250 to 300": 2, "300 to 350": 2, "over 350": 3}, "percent_of_heat_by_branch": {"1": 26, "2": 24, "3": 24, "4": 2, "5": 2, "6": 2, "7 to 51": 21}, "modes_that_carry_the_most_heat": [{"branch": 3, "at": "q = (0, 1/7, 1/7)", "equivalent_wavevectors": 2, "frequency_cm-1": 38, "speed_km_per_s": 4.4, "lifetime_ps": 19, "percent_of_heat": 3.5}, {"branch": 3, "at": "q = (0, 1/7, 0)", "equivalent_wavevectors": 2, "frequency_cm-1": 39, "speed_km_per_s": 4.7, "lifetime_ps": 13, "percent_of_heat": 2.7}, {"branch": 3, "at": "q = (1/9, 0, 0)", "equivalent_wavevectors": 2, "frequency_cm-1": 31, "speed_km_per_s": 4.0, "lifetime_ps": 16, "percent_of_heat": 2.5}, {"branch": 1, "at": "q = (0, 1/7, 0)", "equivalent_wavevectors": 2, "frequency_cm-1": 19, "speed_km_per_s": 2.4, "lifetime_ps": 42, "percent_of_heat": 2.3}, {"branch": 3, "at": "q = (0, 0, 1/7)", "equivalent_wavevectors": 2, "frequency_cm-1": 28, "speed_km_per_s": 3.8, "lifetime_ps": 18, "percent_of_heat": 2.3}, {"branch": 2, "at": "q = (1/9, 0, 0)", "equivalent_wavevectors": 2, "frequency_cm-1": 21, "speed_km_per_s": 3.1, "lifetime_ps": 23, "percent_of_heat": 2.1}, {"branch": 2, "at": "q = (0, 1/7, 0)", "equivalent_wavevectors": 2, "frequency_cm-1": 21, "speed_km_per_s": 2.7, "lifetime_ps": 25, "percent_of_heat": 1.8}, {"branch": 1, "at": "q = (1/9, 0, 0)", "equivalent_wavevectors": 2, "frequency_cm-1": 20, "speed_km_per_s": 2.6, "lifetime_ps": 25, "percent_of_heat": 1.7}], "heat_capacity_weighted_anharmonic_linewidth_percent_of_frequency": 2.9, "cubic_forces_at_classical_thermal_displacements_percent_of_harmonic": 20, "four_phonon_percent_of_heat_carrying_phonons_scattering": 10, "tunnelling_percent_of_conductivity": 16}, "ground_state": {"method": "r²SCAN+U", "program": "dft", "energy_above_hull_meV_per_atom": 0, "magnetic_order": "ferrimagnetic", "kind_of_order_is_decided_in_this_method": false}, "notes_on_the_results": {"notes": ["The direction of the lowest principal value lies 13° from c.", "The conductivity would be 9% higher without four-phonon scattering, and unchanged in the relaxation-time approximation.", "Our own correction for the longest sound waves, which phono3py's mesh samples poorly, gives 13% of the conductivity.", "The grains' walls are taken to scatter every phonon. The conductivity in grains includes 0.31 W/(m K) of tunnelling, which was calculated again with the walls' scattering added to the modes' widths. The values by axis within one grain include tunnelling.", "Tunnelling isn't calculated again for the mean values without four-phonon scattering and with one isotope of each element, but is held at 0.31 W/(m K).", "By the fitted force constants, the lowest optical mode at Γ is 79 cm⁻¹, with 96% of its kinetic energy on Ba; and the lowest mode of the waves that double the cell, at q = (0, 0, 1/2), is 49 cm⁻¹, with 56% of its kinetic energy on Ba and 27% on F. A mode can be low because its atoms are heavy, so these shares needn't show which atom is held most loosely.", "A separate calculation of its harmonic spectrum, by frozen waves, found no imaginary mode at its own wavevectors.", "The remaining notes are on the crystal's structure and ground state.", "The magnetic order is undecided, since the lowest states are too close to rank with confidence.", "The gap depends on the order: in r²SCAN+U and on the same k-points, another state, with opposed spins and no net moment, has a gap that is 0.08 eV wider.", "The crystal has moments on Cu, which has no U, and in our tests on such compounds the gap in r²SCAN+U was typically a third of HSE06's."]}, "run_times": {"this_property": ["Drawing of randomly displaced supercells: 2 s on 4 vCPUs (AMD EPYC).", "r²SCAN+U single point, 146 runs (spin-polarised): from 43 s (51 atoms, 36 k-points) to 9.0 min (85 atoms, 32 k-points) on 16 vCPUs, summing to 6.7 h.", "PBEsol+U single point, 8 runs (17 atoms, spin-polarised): from 11 s (36 k-points, light settings) to 47 s (45 k-points) on 4 vCPUs (AMD EPYC), summing to 3.4 min.", "PBEsol+U single point, 2 runs (17 atoms, spin-polarised): 24 s (175 k-points) and 35 s (256 k-points) on 16 vCPUs (AMD EPYC).", "PBEsol+U search for the lowest filling of the orbitals, 2 runs (17 atoms, 12 k-points, spin-polarised, light settings): 12 to 16 s each on 4 vCPUs (AMD EPYC).", "PBEsol+U relaxation (17 atoms, 96 k-points, spin-polarised, 6 steps): 27 s on 16 vCPUs (AMD EPYC).", "PBEsol+U single point with band energies, 2 runs (17 atoms, 175 k-points, spin-polarised): 25 s (bands at 36 k-points) and 47 s (bands at 318 k-points) on 16 vCPUs (AMD EPYC).", "PBEsol+U DFPT permittivity and Born charges with their ground state (17 atoms, 175 k-points, further k-points of its own for the field's response, spin-polarised): 5.3 min on 16 vCPUs (Intel Xeon).", "phono3py and FourPhonon, phonon Boltzmann transport with three-phonon scattering and randomly sampled four-phonon processes, after a fit of force constants to given forces (17 atoms, 441 three-phonon q-points): 11 min on 16 vCPUs (AMD EPYC).", "Together these used 112 vCPU-hours."]}}